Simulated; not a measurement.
{"formula": "ZnAlAsSe", "space_group": "R3m", "property": "point defect", "of": {"defect": "Mg on Al's site"}, "method": {"name": "HSE06 supercell at one k-point, with the atoms held where r²SCAN left them after a search in PBEsol, and corrected for its size", "program": "VASP 6.6.1, with our DFT code for the band gap and the permittivities, and pydefect 0.10.1 for the correction", "known_error": "Only two deep acceptors' levels were checked, which were 0.06 and 0.13 eV deeper than measured."}, "notes": ["Charges from +1 to −1 were calculated, in a supercell of 48 atoms whose images lie 10.6 Å apart. There, at one mean-value k-point, away from Γ, VASP relaxed six defect structures with PBEsol, and then, with r²SCAN, the best at each charge that the defect held. A relaxation stops, often at its first step in the second functional, once it is predicted to gain under 4 meV more in the first or 8 meV in the second, and that gain is counted. One that runs out of steps may have up to 50 meV left. The size correction (after Kumagai and Oba) uses a static permittivity of 10.0.", "Only the nearest neighbours are listed, so longer bonds may be left out.", "The remaining notes are on the crystal's structure and ground state.", "The gap in r²SCAN is typically 20 to 30% too narrow, by our tests."], "caution": "Some of these results are doubtful; see the notes after them.", "structure": {"cell": {"a": 4.011, "c": 19.629}, "sites": [["Zn", "3a", 0, 0, 0], ["Al", "3a", 0, 0, 0.496], ["As", "3a", 0, 0, 0.1234], ["Se", "3a", 0, 0, 0.6205]], "relaxed_in": "r²SCAN", "starting_structure": "a calculated one, made by putting other elements into a structure from the Materials Project or the Crystallography Open Database and relaxing it with the learned potential PET-OMat"}, "values": {"host_band_gap_eV": 2.42, "stable_charges": [0, -1], "transition_levels": [{"charges": "0/-1", "above_valence_band_eV": null, "below_conduction_band_eV": null}]}, "ground_state": {"method": "r²SCAN", "program": "our DFT code", "energy_above_hull_meV_per_atom": 1, "magnetic_order": "none"}, "notes_on_the_results": {"notes": ["VASP then ran HSE06 on two of the defect's structures and on the perfect cell, with the atoms held. Those are the states that were stable in r²SCAN or might become so, and the hybrid hasn't tested any other charge. The valence-band top is the perfect cell's highest level, moved by r²SCAN's step from its k-point to the true top, and the gap of 2.4 eV is HSE06's by our DFT code.", "A carrier is widely spread in the hybrid. In so small a cell its exchange with itself and the size correction then make its level too deep, so that isn't settled. In our tests such acceptors came out 0.15 to 0.35 eV deeper than measured.", "As the Fermi level rises through the gap, the defect's charge goes from 0 to −1. (0/−1) isn't settled, and came out 0.31 eV above the valence-band top and 2.11 eV below the conduction-band bottom. No positive state was found to be stable in the gap.", "Counting from the valence-band top, the study from r²SCAN's energies, in the same gap, has (0/−1) shallow, about 0.079 eV from the valence-band top by a hydrogen-like model.", "At a charge of −1, it has 1 Se at 2.52 Å and 3 As at 2.53 Å, where Al had 3 As at 2.44 Å and 1 Se at 2.44 Å. At a charge of 0, with one unpaired electron, it has 3 As at 2.52 to 2.59 Å and 1 Se at 2.52 Å, where Al had 3 As at 2.44 Å and 1 Se at 2.44 Å.", "At a charge of 0 a carrier has a wide orbital, which in so small a cell gains up to 0.12 eV too much by exchange with itself, so it may be bound that much less.", "HSE06 often makes so wide a gap too narrow, by a few tenths of an eV or, in the widest, by over 2 eV, so levels may lie further from one edge or both than is given, and one just inside the true gap may be missed."]}, "run_times": {"this_property": ["Our DFT code, r²SCAN single point (4 atoms, 108 k-points): 3 s on 4 vCPUs (AMD EPYC 9R45).", "Our DFT code, HSE06 single point (4 atoms, 108 k-points): 9 s on 16 vCPUs (AMD EPYC).", "Our DFT code, r²SCAN single point with band energies (4 atoms, 196 k-points, bands at 4 k-points): 8 s on 4 vCPUs (AMD EPYC).", "Our DFT code, r²SCAN DFPT Γ-point phonons, permittivity and Born charges with their ground state (4 atoms, 196 k-points, further k-points of its own for the field's response): 57 s on 4 vCPUs (Intel Xeon 6975P-C).", "pydefect, finite-size charge corrections, 6 runs: 2 to 3 s each on 4 vCPUs (AMD EPYC), summing to 16 s.", "Its runs, timed or not, include those on the perfect crystal, and the semilocal search for the defect's structures."]}}